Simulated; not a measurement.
{"formula": "Ag2CdGeS4", "space_group": "Pmn2_1", "property": "point defect", "of": {"defect": "Ag on Cd's site"}, "method": {"name": "DD-RSH-CAM supercell at one k-point, with the atoms held where r²SCAN left them after a search in PBEsol, and corrected for its size", "program": "VASP 6.6.1, with our DFT code for the band gap and the permittivities, and pydefect 0.10.1 for the correction", "known_error": "This sort of defect wasn't checked systematically, but donors' levels deeper than 0.1 eV were 0.4 eV from measured ones on average, and anion vacancies' 0.2 eV."}, "notes": ["Charges from +3 to −3 were calculated, in a supercell of 48 atoms whose images lie 9.7 Å apart. There, at one mean-value k-point, away from Γ, VASP relaxed 19 defect structures with PBEsol, and then, with r²SCAN, the best at each charge that the defect held. A relaxation stops, often at its first step in the second functional, once it is predicted to gain under 4 meV more in the first or 8 meV in the second, and that gain is counted. One that runs out of steps may have up to 50 meV left. The size correction (after Kumagai and Oba) uses a static permittivity of 8.6 to 9.6 by axis.", "VASP then ran DD-RSH-CAM on four of the defect's structures and on the perfect cell, with the atoms held. Those are the states that were stable in r²SCAN or might become so, and the hybrid hasn't tested any other charge. The valence-band top is the perfect cell's highest level, moved by r²SCAN's step from its k-point to the true top, and the gap of 2.3 eV is DD-RSH-CAM's by our DFT code. DD-RSH-CAM's share of exact exchange falls from 100% at short range to 16% at long range, which is the inverse of the crystal's electronic permittivity, and is half way between at 0.4 Å.", "Where Ag has a partly filled d or f shell, its levels are less sure, since its structures and spins are r²SCAN's, and a hybrid too can misplace such a shell.", "Only the nearest neighbours are listed, so longer bonds may be left out.", "The remaining notes are on the crystal's structure and ground state.", "r²SCAN puts Cu's and Ag's filled d levels too high, so such a compound's gap is typically 0.6 to 1.1 eV too narrow, and can close."], "caution": "Some of these results are doubtful; see the notes after them.", "values": {"host_band_gap_eV": 2.28, "stable_charges": [0, -1], "transition_levels": [{"charges": "0/-1", "above_valence_band_eV": null, "below_conduction_band_eV": null}]}, "structure": {"cell": {"a": 7.79, "b": 7.096, "c": 6.656}, "sites": [["Ag", "4b", 0.242, 0.1725, 0], ["Cd", "2a", 0, 0.3583, 0.4812], ["Ge", "2a", 0, 0.6734, 0.9847], ["S", "2a", 0, 0.3809, 0.8657], ["S", "2a", 0, 0.68, 0.319], ["S", "4b", 0.2317, 0.8308, 0.8778]], "relaxed_in": "r²SCAN", "starting_structure": "a calculated one from the Materials Project"}, "ground_state": {"method": "r²SCAN", "program": "our DFT code", "energy_above_hull_meV_per_atom": 0, "magnetic_order": "none"}, "notes_on_the_results": {"notes": ["A carrier that is widely spread in r²SCAN isn't shown to be localised in the hybrid. In so small a cell its exchange with itself and the size correction then make its level too deep, so that isn't settled. In our tests such acceptors came out 0.15 to 0.35 eV deeper than measured.", "As the Fermi level rises through the gap, the defect's charge goes from 0 to −1. (0/−1) isn't settled, and came out 0.39 eV above the valence-band top and 1.88 eV below the conduction-band bottom. No positive state was found to be stable in the gap (though the crossing (+1/0) lies only 0.07 eV inside the valence band).", "Counting from the valence-band top, the study from r²SCAN's energies, in HSE06's gap of 1.8 eV, has (0/−1) shallow, about 0.11 eV from the valence-band top by a hydrogen-like model.", "At a charge of −1, it has 4 S at 2.53 to 2.58 Å, where Cd had 4 S at 2.52 to 2.58 Å. At a charge of 0, with one unpaired electron, it has 4 S at 2.51 to 2.57 Å, where Cd had 4 S at 2.52 to 2.58 Å.", "Another form of this crystal is 3 meV per atom lower, so this one may be unstable to a distortion that this supercell can't hold."]}, "run_times": {"this_property": ["Our DFT code, r²SCAN DFPT permittivity and Born charges with their ground state (16 atoms, 72 k-points, 294-point k-mesh for the density and further k-points of its own for the field's response): 2.9 min on 16 vCPUs (AMD EPYC).", "Our DFT code, RPA@r²SCAN dielectric matrix at one q-point with its ground state (16 atoms, 2 k-points, 1,535 empty bands, 150 eV screening cutoff): 45 s on 16 vCPUs (Intel Xeon).", "Our DFT code, DD-RSH-CAM single point (16 atoms, 54 k-points): 2.9 min on 16 vCPUs (AMD EPYC).", "Our DFT code, r²SCAN single point (16 atoms, 36 k-points): 12 s on 4 vCPUs (AMD EPYC).", "Our DFT code, HSE06 single point (16 atoms, 54 k-points): 1.9 min on 16 vCPUs (AMD EPYC).", "Our DFT code, r²SCAN single point with band energies (16 atoms, 54 k-points, bands at 4 k-points): 22 s on 4 vCPUs (AMD EPYC).", "Our DFT code, r²SCAN DFPT Γ-point phonons, permittivity and Born charges with their ground state (16 atoms, 72 k-points, 294-point k-mesh for the density and further k-points of its own for the field's response): 6.5 min on 16 vCPUs (Intel Xeon).", "pydefect, finite-size charge corrections, 26 runs: 2 to 3 s each on 4 vCPUs, summing to 53 s.", "Its runs, timed or not, include those on the perfect crystal, and the semilocal search for the defect's structures."]}}